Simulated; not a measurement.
{"formula": "YNi4Al8", "space_group": "I4/mmm", "property": "plasma frequency and Fermi velocity", "method": {"name": "r²SCAN", "program": "The DFT code and BoltzTraP2 26.3.1", "known_error": "In our tests on 28 metals, its plasma frequencies missed the measured ones by 13% in the median and were mostly too high, most of all in the magnets Fe and FeSn, at 1.7 and 2.6 times the measured."}, "notes": ["BoltzTraP2 interpolated the bands from 714 irreducible k-points. The sums over the Fermi surface are at 300 K, without spin–orbit coupling. The plasma frequency is Drude's, unscreened. All electrons are taken to have one mean free path λ, which isn't calculated. Correlations that make electrons heavier are left out."], "structure": {"cell": {"a": 8.539, "c": 5.051}, "sites": [["Y", "2a", 0, 0, 0], ["Ni", "8f", 0.25, 0.25, 0.25], ["Al", "8i", 0.3442, 0, 0], ["Al", "8j", 0.2774, 0.5, 0]], "relaxed_in": "r²SCAN", "starting_structure": "a calculated one from the Alexandria database"}, "values": {"plasma_frequency_eV": 4.28, "rms_fermi_velocity_1e5_m_per_s": 5.44, "resistivity_times_mean_free_path_1e-16_ohm_m2": 15.9, "lowest_plasma_frequency_eV": 3.96, "highest_plasma_frequency_eV": 4.44, "resistivity_times_mean_free_path_along_best_axis_1e-16_ohm_m2": 15.2, "resistivity_times_mean_free_path_along_worst_axis_1e-16_ohm_m2": 17.4}, "ground_state": {"method": "r²SCAN", "program": "dft", "energy_above_hull_meV_per_atom": 6, "magnetic_order": "none"}, "notes_on_the_results": {"notes": ["The plasma frequency is 4.44 eV in the ab plane and 3.96 along c, with a root mean square of 4.28. On their own k-mesh, these sums have 0.34 states per eV and atom at the Fermi level.", "The resistivity times λ is 15.2 × 10⁻¹⁶ Ω m² in the ab plane and 17.4 along c, with a harmonic mean of 15.9."]}, "run_times": {"this_property": ["r²SCAN single point with band energies (13 atoms, 256 k-points, bands at 51 k-points): 12 s on 4 vCPUs (AMD EPYC).", "r²SCAN single point with band energies, 6 runs (13 atoms, 256 k-points): from 11 s (bands at 120 k-points) to 24 s (bands at 320 k-points) on 16 vCPUs, summing to 94 s.", "BoltzTraP2, band interpolation and Boltzmann transport, 4 runs (13 atoms, 6 bands): from 5 s (51 irreducible k-points) to 8 s (714 irreducible k-points) on 4 vCPUs (Intel Xeon), summing to 24 s.", "Together these used 27 vCPU-minutes."]}}